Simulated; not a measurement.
{"formula": "Li4AlOsO6", "space_group": "C2", "property": "relaxed structure and formation energy", "method": {"name": "r²SCAN", "program": "dft", "known_error": "On oxides and halides in our tests, it missed measured formation enthalpies by 0.07 eV per atom and volumes by 1% on average. Its competing phases and elements may have used any of our builds. Put on one zero, their energies agreed within 0.13 meV per atom in nine of ten, but about one magnetic run in fifty ended in another state."}, "notes": ["A learned potential took the relaxation's first steps, and DFT finished it. No distortion of lower symmetry was looked for, except any that an order of spins or orbitals brings, so the crystal may be unstable against one.", "The values with spin–orbit coupling rest on a further run, with no atom moved and the spins started along c. All the others leave it out.", "The hull is built from a list of measured and predicted phases of these elements, in the same method. Most of those were relaxed by a learned potential and then loosely by DFT, which in a few left the potential's cell as it was.", "In our tests the cohesive energies of 22 transition metals missed by 0.4 eV per atom on average, and a compound carries its elements' errors in proportion.", "A label such as Li1 counts that element's sites, in the structure's order.", "The formation energy is relative to bcc Li, fcc Al, hcp Os and O₂ molecules.", "Our list of phases has no other structure of this formula, so none was compared.", "A non-collinear magnetic order, of which none was calculated, may be lower.", "Its gap is called direct or indirect in the zone of the magnetic cell, which is twice as large as the crystal's primitive cell and folds its bands.", "With spin–orbit coupling a gap in r²SCAN is usually too narrow, so it needn't be nearer the real one than the gap without.", "The magnetic orders were compared without spin–orbit coupling, which is strong on Os, and can change which is lowest.", "r²SCAN can choose the wrong magnetic order, or give one to a crystal that really has none."], "caution": "Some of these results are doubtful; see the notes after them.", "values": {"formation_energy_eV_per_atom": -2.193, "energy_above_hull_meV_per_atom": 1, "cohesive_energy_eV_per_atom": 5.12, "band_gap_eV": 1.53, "gap_is_direct": false, "least_direct_gap_eV": 1.59, "density_g_per_cm3": 5.47, "volume_Å3_per_atom": 8.62, "magnetic_order": "antiferromagnetic", "kind_of_order_is_decided_in_this_method": true, "net_moment_μB_per_formula_unit": 0.0, "formation_energy_with_spin_orbit_eV_per_atom": -2.194, "band_gap_with_spin_orbit_eV": 1.3, "dimensions_of_bonding": 3, "is_polar": true, "nearest_neighbours_Å": {"Al–O": 1.91, "Os–O": 1.96, "Li–O": 2.03}, "neighbours": {"Li1, Li2 and Li3": "6 O at 2.03 to 2.22 Å [LiO₆ octahedron, angles 81 to 100°]", "Li4": "6 O (4 at 2.08 and 2 at 2.09 Å) [LiO₆ octahedron, angles 83 to 96°]", "Al": "6 O (2 at 1.91 and 4 at 1.92 Å) [AlO₆ octahedron, angles 85 to 92°]", "Os": "6 O (2 at 1.96, 2 at 1.97 and 2 at 1.98 Å) [OsO₆ octahedron, angles 82 to 93°]", "O1, O2 and O3": "1 Al at 1.91 to 1.92 Å, 1 Os at 1.96 to 1.98 Å and 4 Li at 2.03 to 2.22 Å"}, "shortest_distances_of_other_pairs_Å": {"Li–Li": 2.77, "Li–Al": 2.89, "Li–Os": 2.89, "Al–Os": 2.89}, "lowest_mixture_of_other_formulas": [{"formula": "Li3OsO4", "space_group": "P-1", "share_of_atoms": 0.667, "formation_energy_eV_per_atom": -1.806, "structure_is_from": "our own calculations"}, {"formula": "LiAlO2", "space_group": "R-3m", "share_of_atoms": 0.333, "formation_energy_eV_per_atom": -2.968, "structure_is_from": "the Materials Project"}], "energy_above_that_mixture_meV_per_atom": 1}, "structure": {"cell": {"a": 5.018, "b": 8.679, "c": 5.044, "beta": 109.59}, "sites": [["Li", "2a", 0, 0, 0], ["Li", "2a", 0, 0.3189, 0], ["Li", "2a", 0, 0.6651, 0], ["Li", "2b", 0, 0.1599, 0.5], ["Al", "2b", 0, 0.8273, 0.5], ["Os", "2b", 0, 0.493, 0.5], ["O", "4c", 0.221, 0.6644, 0.7283], ["O", "4c", 0.2406, 0.8356, 0.2751], ["O", "4c", 0.2476, 0.9806, 0.7255]], "relaxed_in": "r²SCAN", "before_relaxation": {"source": "a calculated one from the Open Quantum Materials Database", "space_group": "C2", "cell": {"a": 5.033, "b": 8.704, "c": 5.054, "beta": 109.62}, "sites": [["Li", "2a", 0, 0, 0], ["Li", "2a", 0, 0.3186, 0], ["Li", "2a", 0, 0.6611, 0], ["Li", "2b", 0, 0.1597, 0.5], ["Al", "2b", 0, 0.8267, 0.5], ["Os", "2b", 0, 0.4926, 0.5], ["O", "4c", 0.2233, 0.6645, 0.73], ["O", "4c", 0.2397, 0.8341, 0.2734], ["O", "4c", 0.247, 0.9808, 0.7283]]}}, "notes_on_the_results": {"notes": ["Through their 6 O, Li1 to Li3 each share edges with 8 Li, 2 Al and 2 Os, and corners with 2 Li (Li–O–Li 171 to 172°), 2 Al and 2 Os. Through its 6 O, Li4 shares edges with 6 Li, 3 Al and 3 Os, and corners with 6 Li (Li–O–Li 171 to 172°). Through its 6 O, Al shares edges with 9 Li and 3 Os, and corners with 6 Li. Through its 6 O, Os shares edges with 9 Li and 3 Al, and corners with 6 Li.", "Without a U, the gap in r²SCAN of a compound with moments on an open d shell can be several times too narrow."]}, "run_times": {"relaxation_and_ground_state": ["The learned potential PET-MAD, first guess at the structure, which DFT may not use (12 atoms): 14 s on 4 vCPUs (AMD EPYC).", "r²SCAN single point, 7 runs: from 7 s (12 atoms, 63 k-points, light settings) to 23 s (12 atoms, 100 k-points, spin-polarised) on 4 vCPUs (Intel Xeon), summing to 94 s.", "r²SCAN single point, 5 runs (spin-polarised): from 11 s (24 atoms, 32 k-points, light settings) to 42 s (24 atoms, 256 k-points) on 16 vCPUs (Intel Xeon), summing to 1.9 min.", "r²SCAN relaxation, 2 runs (spin-polarised): 8 s (12 atoms, 100 k-points, 6 steps) and 98 s (24 atoms, 256 k-points, 4 steps) on 16 vCPUs.", "r²SCAN single point with band energies, 3 runs (24 atoms, spin-polarised): from 14 s (32 k-points, bands at 12 k-points) to 70 s (256 k-points, bands at 132 k-points) on 16 vCPUs (Intel Xeon), summing to 2.5 min.", "r²SCAN+SOC single point with band energies, 2 runs (24 atoms, 32 k-points): 13 s (bands at 12 k-points) and 22 s (with a search for the band edges over many further k-points) on 16 vCPUs.", "Together these used 1.9 vCPU-hours."]}}